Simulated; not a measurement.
{"formula": "Ba4AsI5", "space_group": "C2/m", "property": "spin–orbit splittings at the band edges", "method": {"name": "r²SCAN with spin–orbit coupling", "program": "dft", "known_error": "In our tests on 11 semiconductors with no atom heavier than tellurium, r²SCAN's split-off energies were typically 5% under the measured ones (in Carrier and Wei, arXiv:cond-mat/0403409), while its gaps are usually too narrow, and its spin splittings have had only one test against measurement (Sakano et al., arXiv:1205.3005)."}, "notes": ["The bands, and so the gap, were made self-consistent with spin–orbit coupling, with no atom moved.", "The crystal has an inversion, which with time reversal keeps every level twofold, so no band's spins are split.", "Coordinates of k are in the reciprocal axes of the conventional cell.", "The remaining notes are on the crystal's structure and ground state.", "The gap of a halide in r²SCAN+rVV10 is typically 25 to 35% too narrow, by our tests."], "values": {"r²SCAN_gap_without_the_coupling_eV": 1.89, "r²SCAN_gap_with_the_coupling_eV": 1.82, "valence_top_at": "Γ", "conduction_bottom_at": "zone-boundary point k = (1, 0, 0)", "valence_spin_splitting_meV": 0, "valence_spin_splitting_coefficient_α_eV_Å": 0, "conduction_spin_splitting_meV": 0, "conduction_spin_splitting_coefficient_α_eV_Å": 0}, "structure": {"cell": {"a": 21.4, "b": 4.931, "c": 9.474, "beta": 108.09}, "sites": [["Ba", "4i", 0.1613, 0, 0.1125], ["Ba", "4i", 0.497, 0, 0.765], ["As", "2a", 0, 0, 0], ["I", "2c", 0, 0, 0.5], ["I", "4i", 0.332, 0, 0.1473], ["I", "4i", 0.328, 0, 0.6318]], "relaxed_in": "r²SCAN+rVV10", "starting_structure": "a calculated one from the Alexandria database"}, "ground_state": {"method": "r²SCAN+rVV10", "program": "dft", "energy_above_hull_meV_per_atom": 53, "magnetic_order": "none"}, "notes_on_the_results": {"notes": ["Without the coupling, the valence edge at Γ has three levels within 271 meV. With it, the second pair of levels there lies 199 meV lower than the first, and the third 357 meV lower. The closest fit to one threefold level has a split-off energy of 170 meV. That doesn't count as a value, since the fit misses one of the levels by 41 meV.", "Without the coupling, the conduction edge isn't a threefold level that lies clear of the other bands, so it gets no split-off energy."]}, "run_times": {"this_property": ["r²SCAN single point, 2 runs (10 atoms): 9 s (24 k-points) and 15 s (96 k-points) on 4 vCPUs (AMD EPYC).", "r²SCAN single point with band energies, 2 runs (10 atoms, 24 k-points): 8 s (bands at 74 k-points) and 9 s (bands at 60 k-points) on 16 vCPUs (AMD EPYC).", "r²SCAN+SOC single point with band energies (10 atoms, 24 k-points, with a search for the band edges over many further k-points): 18 s on 16 vCPUs (AMD EPYC).", "Together these used 11 vCPU-minutes."]}}